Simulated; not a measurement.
{"formula": "Ag2PdP2O7", "space_group": "C2/c", "property": "Seebeck coefficient against doping and temperature", "of": {"carriers": "holes"}, "method": {"name": "Boltzmann equation at a constant relaxation time, on HSE06's bands with spin–orbit coupling, as our own script fitted them to its levels and r²SCAN's", "program": "The DFT code and BoltzTraP2 26.3.1", "known_error": "In our only tests with gaps over 1 eV in r²SCAN, on three oxides and TiCoSb, whose gaps reach 2.2 eV, it fell short of all 14 measured coefficients, typically by a third."}, "notes": ["BoltzTraP2 interpolated the bands from 157 k-points that symmetry leaves distinct, and misses further points near the edges by about 1 meV.", "Each mass is that of one parabolic band with as many holes and the same conductivity or Seebeck coefficient.", "The values without an axis are for grains of all orientations side by side. In so low a symmetry the axes are the conductivity's principal ones, which are found anew at each doping and temperature.", "While one sign of carrier conducts, the coefficient depends on how the relaxation time changes with energy, and not on its length. The second set of values has scattering in proportion to the density of states, which in doped crystals missed measurements by more, nearly always falling short, and sometimes had the wrong sign.", "The highest power factor is sought among the dopings of 10¹⁷ to 10²¹ per cm³ that give the coefficient the carriers' own sign, and leave the Fermi level within 0.5 eV of the gap.", "Doping only moves the Fermi level in the static crystal's bands, which is crude at 10²¹ per cm³. Phonon drag and polarons are left out, and whether the crystal can be so doped or so heated isn't calculated.", "The remaining notes are on the crystal's structure and ground state.", "r²SCAN puts Cu's and Ag's filled d levels too high, so such a compound's gap is typically 0.8 to 1.5 eV too narrow, and can close."], "values": {"net_doping_per_cm3": [1e+18, 1e+19, 1e+20, 1e+21], "seebeck_coefficient_microvolt_per_K": {"300 K": [625, 428, 240, 93], "600 K": [725, 526, 330, 144], "900 K": [770, 572, 374, 180]}, "seebeck_coefficient_with_scattering_by_density_of_states_microvolt_per_K": {"300 K": [546, 348, 159, 11], "600 K": [647, 449, 253, 73], "900 K": [706, 508, 310, 120]}, "seebeck_coefficient_by_axis_microvolt_per_K": {"best conducting": {"300 K": [622, 425, 237, 99], "600 K": [723, 525, 329, 142], "900 K": [765, 567, 369, 173]}, "second": {"300 K": [619, 422, 233, 89], "600 K": [726, 528, 330, 139], "900 K": [781, 582, 385, 194]}, "third": {"300 K": [636, 439, 251, 86], "600 K": [726, 528, 332, 152], "900 K": [769, 571, 373, 178]}}, "conductivity_over_relaxation_time_1e18_per_ohm_m_s": {"300 K": [0.011, 0.11, 1.0, 7.4], "600 K": [0.0066, 0.066, 0.64, 5.1], "900 K": [0.0044, 0.044, 0.43, 3.7]}, "conductivity_over_relaxation_time_by_axis_1e18_per_ohm_m_s": {"best conducting": {"300 K": [0.016, 0.16, 1.5, 11], "600 K": [0.0096, 0.095, 0.93, 7.5], "900 K": [0.0063, 0.063, 0.62, 5.3]}, "second": {"300 K": [0.0084, 0.083, 0.8, 5.9], "600 K": [0.0051, 0.051, 0.5, 4.0], "900 K": [0.0034, 0.034, 0.34, 2.9]}, "third": {"300 K": [0.0078, 0.078, 0.76, 5.4], "600 K": [0.005, 0.05, 0.49, 3.9], "900 K": [0.0034, 0.034, 0.34, 2.8]}}, "fermi_level_below_the_valence_band_top_eV": {"300 K": [-0.12, -0.06, 0.0, 0.1], "600 K": [-0.32, -0.2, -0.08, 0.06], "900 K": [-0.54, -0.37, -0.19, 0.01]}, "conductivity_mass_in_electron_masses": {"300 K": [2.7, 2.7, 2.8, 3.8], "600 K": [4.3, 4.3, 4.4, 5.5], "900 K": [6.4, 6.4, 6.5, 7.6]}, "seebeck_mass_in_electron_masses": {"300 K": [2.8, 2.8, 2.9, 3.3], "600 K": [3.0, 3.0, 3.0, 2.9], "900 K": [2.8, 2.8, 2.8, 2.7]}, "highest_power_factor_over_relaxation_time_1e10_W_per_m_K2_s": {"300 K": 7.7, "600 K": 11, "900 K": 12}, "doping_at_that_power_factor_per_cm3": {"300 K": 4e+20, "600 K": 6e+20, "900 K": 9e+20}, "seebeck_coefficient_at_that_power_factor_microvolt_per_K": {"300 K": 139, "600 K": 183, "900 K": 192}, "gap_of_these_bands_eV": 3.13}, "structure": {"cell": {"a": 16.272, "b": 5.554, "c": 8.56, "beta": 120.67}, "sites": [["Ag", "8f", 0.2435, 0.2056, 0.291], ["Pd", "4a", 0, 0, 0], ["P", "8f", 0.1023, 0.3429, 0.849], ["O", "4e", 0, 0.5245, 0.25], ["O", "8f", 0.1061, 0.1908, 0.003], ["O", "8f", 0.1068, 0.1918, 0.7028], ["O", "8f", 0.1792, 0.4692, 0.424]], "relaxed_in": "r²SCAN", "starting_structure": "a measured one from the Crystallography Open Database"}, "ground_state": {"method": "r²SCAN", "program": "dft", "energy_above_hull_meV_per_atom": 0, "magnetic_order": "none"}, "notes_on_the_results": {"notes": ["The bands are r²SCAN's, corrected by a fit to HSE06's own levels at 48 k-points. Near the edges the fit misses a point that is left out of it by about 12 meV, on average.", "The bands have a gap of 3.13 eV, against a gap of 1.54 eV in r²SCAN with spin–orbit coupling.", "Within 0.3 eV of their top, the valence bands have maxima at Γ (one valley), at the zone-boundary point k = (0.5, 0.5, 0) (one valley, 0.10 eV lower), at a point near k = (0.99, 0.35, 0) (2 valleys, 0.19 eV lower) and at the zone-boundary point k = (1, 0, −0.5) (one valley, 0.23 eV lower). Here k is in the reciprocal axes of the conventional cell. Valleys with a barrier of under 15 meV between them count as one."]}, "run_times": {"this_property": ["r²SCAN+SOC single point with band energies, 5 runs (24 atoms, 36 k-points): from 26 s (bands at 6 k-points) to 56 s (bands at 51 k-points) on 16 vCPUs, summing to 3.6 min.", "Gaussian-process model of a hybrid's correction to the bands, 4 runs: 2 s each on 4 vCPUs (AMD EPYC), summing to 8 s.", "HSE06+SOC single point with band energies, 4 runs (24 atoms, 10 k-points, light settings): from 84 s (bands at 9 k-points) to 1.8 min (bands at 12 k-points) on 32 vCPUs (AMD EPYC), summing to 6.3 min.", "r²SCAN+SOC single point with band energies (24 atoms, 36 k-points, bands at 4 k-points): 22 s on 16 vCPUs (AMD EPYC).", "BoltzTraP2, band interpolation and Boltzmann transport (24 atoms, 17 bands, 157 irreducible k-points): 6 s on 4 vCPUs (AMD EPYC).", "BoltzTraP2, band interpolation and search for valleys (24 atoms, 17 bands, 157 irreducible k-points): 2 s on 4 vCPUs (AMD EPYC).", "Together these used 4.4 vCPU-hours."]}}